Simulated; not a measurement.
{"step": "CH2C(O)CHC(CH2)O* → CH2C(O)CHC(CH)O* + H*", "face": "Rh(100)", "about": "Part of a network of reactions for the thermal atomic layer deposition of Rh on itself. The slab was cut from the crystal at rev-vdW-DF2's lattice (a = 3.811 Å), and is 7.6 Å thick, with its lowest 60% of atoms held. In rev-vdW-DF2 its surface energy is 14% above that of the lowest face that was tried, (111). In rev-vdW-DF2's tests of this slab with Cl, CO and an adatom, a finer k-mesh than the energies' moved an energy of adsorption by up to 0.01 eV (0.6%), a wider cell (where the site was the same) by 0.007 eV (0.4%), and more held layers by 0.02 eV (1.1%), where the percentages are of those energies' mean size.", "method": "Plane-wave PAW DFT in our DFT code. rev-vdW-DF2 made the structures and vibrations, from starts that learned potentials proposed, and r²SCAN+rVV10, optB88-vdW and RPBE are single points on those structures. optB88-vdW is close kin to rev-vdW-DF2, so their agreement shows little, and RPBE has no dispersion, so it binds large fragments too weakly. A star marks what is adsorbed. Each fragment is alone in its cell on a clean face, where a film that grows is crowded and rough. Energies are electronic, with no zero-point energy unless they say so. The slab is Rh80, with its lowest 48 atoms held, in a cell of 1.16 nm² by 25 Å, with a dipole correction. Its k-mesh is 2×2 shifted for structures and 3×3 for energies, which are extrapolated from a Gaussian smearing of 0.2 eV. Each energy had a search for lower electronic states. rev-vdW-DF2's also tested for a magnet, and the other methods have spin only where it found one. Wavenumbers are with the slab held still, so by the reduced mass the stretch of a bond to one of its atoms is too low, by up to about half where that atom is much the lighter. Reactants and products are each at their lowest found, and apart, from runs that aren't among those timed here. Atoms count as bonded within 1.22 times the sum of their covalent radii plus 0.1 Å, and hollows of different stacking aren't told apart.", "search": "The learned potential PET-MAD began 18 scans and 40 guesses with the bonds half made, and refined the lowest, which it also tried at 24 other places. Another learned potential climbed from 32 copies of the lowest tops. DFT tried 1 of the lowest paths, and a lower one may exist. Moves between sites and conformers are taken to be faster than the step. One calculator jumped between all these structures, which is the likely cause of any warning on its trajectory's energy.", "known_errors": ["Against 15 barriers of small molecules on Ru, Rh, Ir and NiAl, derived from measurements (three are those of functionals that match molecular beams, one of them RPBE), the mean absolute error was 0.41 eV (46% of the mean size) in rev-vdW-DF2, 0.50 (55%) in r²SCAN+rVV10, 0.35 (39%) in optB88-vdW and 0.16 (18%) in RPBE. On average rev-vdW-DF2 put the 7 from the gas 0.56 eV (77%) too low, the 5 splittings on the surface 0.29 eV (31%) too low and the 3 recombinations 0.28 eV (22%) too high. In rev-vdW-DF2, 29 differences between them of over 0.2 eV (0.87 on average) were 58% off, and 86% had the right sign. So rev-vdW-DF2 missed our pass mark (0.2 eV and 25%, with differences under 50% off and 85% right in sign). RPBE met it. Trends between faces are barely tested. No measured case had a halogen, a precursor or a large ligand, or was on Mo or a silicide.", "A random 162 steps were searched again on PET-MAD alone, about three times as hard and from another seed. In rev-vdW-DF2 its top was over 0.1 eV lower (about 14% of a typical barrier) in 24, and that much higher in 11. Only 10 of the lower ones were converged saddles that lead to the products, and those were at most 0.5 eV lower.", "As a test of the program alone, VASP made r²SCAN+rVV10 single points on the same structures for 1099 steps of smaller fragments without spin. Its barriers differed from our DFT code's by a mean 0.004 eV (0.6% of their mean size), and by at most 0.03."], "outcome": "The top is a saddle that was converged on DFT's forces, with a negative curvature along its mode. DFT relaxations from its two sides gave the structures before and after it. Those could stop at 0.05 eV/Å, so either may be a shelf and no true minimum.", "top_above_the_reactants_eV": {"rev-vdW-DF2": 0.77, "r²SCAN+rVV10": 0.81, "optB88-vdW": 0.86, "RPBE": 0.78, "range": "0.09 eV, 11% of their mean size (0.09 eV without RPBE)"}, "reaction_energy_eV": {"rev-vdW-DF2": 0.24, "r²SCAN+rVV10": 0.24, "optB88-vdW": 0.32, "RPBE": 0.25, "range": "0.08 eV, 30% of their mean size (0.08 eV without RPBE)", "signs": "agree"}, "rates": {"about": "By transition-state theory, at kT/h over the highest in free energy of the top and the two sides, with no tunnelling, diffusion or count of equivalent paths. Where two fragments meet, a constant is per site, and is to be multiplied by both coverages. The adsorbate's atoms vibrate harmonically on a rigid slab, with imaginary modes and those under 50 cm⁻¹ raised to that, which understates the entropy of what is loosely bound.", "°C": [200, 300, 400], "forward": {"rev-vdW-DF2_zero_point_change_to_the_top_eV": -0.16, "rev-vdW-DF2_prefactor_over_the_top_at_300_°C_per_s": "8.5e+12", "log10_rate_constant_per_s": {"rev-vdW-DF2": [6.3, 7.6, 8.4], "r²SCAN+rVV10": [6.0, 7.2, 8.1], "optB88-vdW": [5.4, 6.8, 7.8], "RPBE": [6.3, 7.5, 8.4], "range": [0.9, 0.8, 0.6], "range_without_RPBE": [0.9, 0.8, 0.6]}}, "backward": {"rev-vdW-DF2_zero_point_change_to_the_top_eV": 0.01, "rev-vdW-DF2_prefactor_over_the_top_at_300_°C_per_s": "6.5e+12", "log10_rate_constant_per_s": {"rev-vdW-DF2": [7.1, 8.1, 8.8], "r²SCAN+rVV10": [6.6, 7.7, 8.5], "optB88-vdW": [7.0, 8.0, 8.7], "RPBE": [7.1, 8.1, 8.8], "range": [0.5, 0.4, 0.3], "range_without_RPBE": [0.5, 0.4, 0.3]}}}, "in_rev-vdW-DF2": {"apart": {"CH2C(O)CHC(CH2)O*": "C to 1 Rh (×3); O to 2 Rh (×2)", "CH2C(O)CHC(CH)O*": "C to 2 Rh (×2); O to 1 Rh; C to 1 Rh (×3); O to 2 Rh", "H*": "H to 2 Rh"}, "along_the_path": {"before": {"eV_against_the_top_on_the_structures_mesh": -0.36, "parting_C9–H10_Å": 1.14, "bonded": "C to 1 Rh (×4); O to 2 Rh; C to 2 Rh; H to 1 Rh; O to 1 Rh"}, "top": {"eV_against_the_top_on_the_structures_mesh": 0.0, "parting_C9–H10_Å": 1.61, "bonded": "C to 1 Rh (×3); O to 2 Rh; C to 2 Rh; H to 1 Rh; O to 1 Rh"}, "after": {"eV_against_the_top_on_the_structures_mesh": -0.56, "parting_C9–H10_Å": 2.71, "bonded": "C to 1 Rh (×3); O to 2 Rh; C to 2 Rh (×2); H to 2 Rh; O to 1 Rh"}}, "at_the_top": {"bonds_to_the_slab_Å": {"C1–Rh(s)": [2.13], "O5–Rh(s)": [2.16, 2.17], "C6–Rh(s)": [2.13], "C8–Rh(s)": [2.46], "C9–Rh(s)": [2.06, 2.06], "H10–Rh(s)": [1.62], "O12–Rh(s)": [2.08]}, "own_bonds_Å": {"C1–C4": 1.44, "C4–O5": 1.34, "C4–C6": 1.46, "C6–C8": 1.46, "C8–C9": 1.49, "C8–O12": 1.31}, "bader_charge_e": -0.92, "bader_charges_e": {"C1": -0.1, "C4": 0.57, "O5": -1.02, "C6": -0.1, "C8": 0.68, "C9": -0.2, "O12": -1.02}, "work_function_eV": {"clean": 5.37, "with_it": 4.92}, "d_band_centre_of_the_bonded_atoms_when_clean_eV": -1.69, "largest_move_of_a_slab_atom_Å": 0.18, "wavenumbers_cm-1": "806i 126 152 195 264 302 309 378 395 416 424 430 515 563 592 615 670 700 805 834 890 890 913 976 1086 1158 1214 1256 1276 1363 1413 1880 2955 3005 3058 3087", "structure_Å": "C1 0.00 0.00 2.18; H2 -0.97 -0.06 2.69; H3 0.63 0.84 2.49; C4 0.69 -1.25 1.97; O5 2.00 -1.20 1.68; C6 0.01 -2.52 2.15; H7 -0.95 -2.50 2.67; C8 0.60 -3.83 1.95; C9 2.05 -4.00 1.63; H10 2.25 -5.59 1.73; H11 2.73 -3.79 2.48; O12 -0.14 -4.89 2.13; Rh(s) -0.30 0.14 0.08; Rh(s) 2.47 0.14 0.06; Rh(s) 2.49 -2.66 0.14; Rh(s) -0.32 -2.57 0.05; Rh(s) 2.49 -5.35 0.14; Rh(s) -0.33 -5.31 0.10"}}, "run_times": ["a search for a fragment's poses with the learned potential PET-MAD (92 atoms): 1,047 s on 16 vCPUs (AMD EPYC).", "a search for a step's saddles with the learned potential PET-MAD (92 atoms): 593 s on 16 vCPUs (Intel Xeon).", "rev-vdW-DF2 search for a saddle and its ends in our DFT code, with the learned potential PET-MAD choosing the steps (92 atoms): 1,268 s on 16 vCPUs (Intel Xeon).", "rev-vdW-DF2 relaxation of a slab in our DFT code (80 atoms): 67 s on 16 vCPUs (Intel Xeon).", "rev-vdW-DF2 single point on a slab in our DFT code, with a search for lower electronic states, 3 runs (80 to 92 atoms): 36 to 557 s each on 16 vCPUs (AMD EPYC, Intel Xeon).", "r²SCAN+rVV10 single point on a slab in our DFT code, with a search for lower electronic states, 2 runs (80 to 92 atoms): 157 to 487 s each on 16 vCPUs (AMD EPYC, Intel Xeon).", "optB88-vdW single point on a slab in our DFT code, with a search for lower electronic states, 2 runs (80 to 92 atoms): 129 to 148 s each on 16 vCPUs (Intel Xeon).", "RPBE single point on a slab in our DFT code, with a search for lower electronic states, 2 runs (80 to 92 atoms): 116 to 153 s each on 16 vCPUs (Intel Xeon).", "searches for saddles and their ends with a learned potential, and not DFT (92 atoms): 12 s on one shared H100.", "rev-vdW-DF2 force constants of an adsorbate by finite differences in our DFT code, 2 runs (92 atoms): 1,027 to 2,652 s each on 16 vCPUs (Intel Xeon)."]}